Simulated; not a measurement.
{"series": "Core levels of the products of the adsorption of HBr on hydroxylated Al₂O₃", "what_changes": "its form and face", "about": "These values are gathered from the members' own records, and the series may have further members that aren't given here. A pair of members is compared in the methods that have both. The methods disagree on it if two put it in opposite orders, each by more than any stated margin, and it's otherwise too close to tell if one is within that margin. Signs are counted likewise. A percentage is null where the mean size is within the margin. Agreement between methods doesn't show that they're right.", "quantities": [{"quantity": "Br 3d5/2 binding energy from the clean face's vacuum level, in eV", "methods_and_checks": ["Plane-wave PAW DFT in VASP 6.6.1, as the difference of total energies with and without a core hole, corrected on a surface for the hole's periodic images. Each functional takes the same structure, which r²SCAN+rVV10 in our DFT code relaxed, mostly from a learned potential's proposal. Each element's binding energies are tied to one measured line, so the functionals' agreement on their size shows little, and it's their changes between members that test them. The runs have a frozen core, and on our test molecules r²SCAN's 2p shifts of Al, Si, P and S were on average 6 to 7% larger than all-electron PySCF's, by up to 0.6 eV, and some metals' were off by as large a share or more. A small shift whose initial- and final-state parts nearly cancel can be off by a larger one. A member with unlike atoms of an element gives the sort that its note names. Unless the quantity names an element, that atom can be of another element from one member to the next, as the one that binds comes first. Outside metals each face has its own zero, its vacuum level, so a change of binding energy between faces includes that of their potentials, and spectra wouldn't show it as it stands. Members can differ in their site and coverage, and their own records have the known errors."], "members": [{"member": "hydroxylated α-Al₂O₃(0001), with 15.3 bridging OH per nm²", "note": "3d5/2 of Br (which has no bond to the surface); its sort is unchecked against measurements", "r²SCAN": 72.12, "HSE06": 72.06, "PBEsol": 72.23}, {"member": "hydroxylated α-Al₂O₃(1-102), with 4.1 terminal OH and 4.1 bridging OH per nm²", "note": "3d5/2 of Br, bonded to Al of the surface; its sort is unchecked against measurements", "r²SCAN": 73.72, "HSE06": 73.7, "PBEsol": 73.73}, {"member": "amorphous Al₂O₃ with 7.2 OH per nm²", "note": "3d5/2 of Br (which has no bond to the surface); its sort is unchecked against measurements", "r²SCAN": 73.51, "HSE06": 73.47, "PBEsol": 73.57}], "agreement": {"margin": 0.1, "all methods": {"on_each_member's_sign": {"agree": 3, "disagree": 0}, "on_each_pair's_order": {"agree": 3, "disagree": 0}}, "HSE06 against r²SCAN": {"on_each_member's_sign": {"agree": 3, "disagree": 0}, "on_each_pair's_order": {"agree": 3, "disagree": 0}, "mean_difference": -0.04, "mean_absolute_difference_as_percent_of_the_mean_size": 0.1, "mean_absolute_difference_in_changes_between_members_as_percent_of_their_mean_size": 2.5}, "PBEsol against r²SCAN": {"on_each_member's_sign": {"agree": 3, "disagree": 0}, "on_each_pair's_order": {"agree": 3, "disagree": 0}, "mean_difference": 0.06, "mean_absolute_difference_as_percent_of_the_mean_size": 0.1, "mean_absolute_difference_in_changes_between_members_as_percent_of_their_mean_size": 6.2}}}, {"quantity": "shift from free HBr's Br bonded to H, in eV", "methods_and_checks": ["Plane-wave PAW DFT in VASP 6.6.1, as the difference of total energies with and without a core hole, corrected on a surface for the hole's periodic images. Each functional takes the same structure, which r²SCAN+rVV10 in our DFT code relaxed, mostly from a learned potential's proposal. Each element's binding energies are tied to one measured line, so the functionals' agreement on their size shows little, and it's their changes between members that test them. The runs have a frozen core, and on our test molecules r²SCAN's 2p shifts of Al, Si, P and S were on average 6 to 7% larger than all-electron PySCF's, by up to 0.6 eV, and some metals' were off by as large a share or more. A small shift whose initial- and final-state parts nearly cancel can be off by a larger one. A member with unlike atoms of an element gives the sort that its note names. Unless the quantity names an element, that atom can be of another element from one member to the next, as the one that binds comes first. Outside metals each face has its own zero, its vacuum level, so a change of binding energy between faces includes that of their potentials, and spectra wouldn't show it as it stands. Members can differ in their site and coverage, and their own records have the known errors."], "members": [{"member": "hydroxylated α-Al₂O₃(0001), with 15.3 bridging OH per nm²", "note": "3d5/2 of Br (which has no bond to the surface); counted from free HBr's Br bonded to H; its sort is unchecked against measurements", "r²SCAN": -5.24, "HSE06": -5.3, "PBEsol": -5.13}, {"member": "hydroxylated α-Al₂O₃(1-102), with 4.1 terminal OH and 4.1 bridging OH per nm²", "note": "3d5/2 of Br, bonded to Al of the surface; counted from free HBr's Br bonded to H; its sort is unchecked against measurements", "r²SCAN": -3.64, "HSE06": -3.66, "PBEsol": -3.63}, {"member": "amorphous Al₂O₃ with 7.2 OH per nm²", "note": "3d5/2 of Br (which has no bond to the surface); counted from free HBr's Br bonded to H; its sort is unchecked against measurements", "r²SCAN": -3.85, "HSE06": -3.89, "PBEsol": -3.79}], "agreement": {"margin": 0.1, "all methods": {"on_each_member's_sign": {"agree": 3, "disagree": 0}, "on_each_pair's_order": {"agree": 3, "disagree": 0}}, "HSE06 against r²SCAN": {"on_each_member's_sign": {"agree": 3, "disagree": 0}, "on_each_pair's_order": {"agree": 3, "disagree": 0}, "mean_difference": -0.04, "mean_absolute_difference_as_percent_of_the_mean_size": 0.9, "mean_absolute_difference_in_changes_between_members_as_percent_of_their_mean_size": 2.5}, "PBEsol against r²SCAN": {"on_each_member's_sign": {"agree": 3, "disagree": 0}, "on_each_pair's_order": {"agree": 3, "disagree": 0}, "mean_difference": 0.06, "mean_absolute_difference_as_percent_of_the_mean_size": 1.4, "mean_absolute_difference_in_changes_between_members_as_percent_of_their_mean_size": 6.3}}}, {"quantity": "shift from the substrate's own line, of a surface atom that the species has changed, in eV", "methods_and_checks": ["Plane-wave PAW DFT in VASP 6.6.1, as the difference of total energies with and without a core hole, corrected on a surface for the hole's periodic images. Each functional takes the same structure, which r²SCAN+rVV10 in our DFT code relaxed, mostly from a learned potential's proposal. Each element's binding energies are tied to one measured line, so the functionals' agreement on their size shows little, and it's their changes between members that test them. The runs have a frozen core, and on our test molecules r²SCAN's 2p shifts of Al, Si, P and S were on average 6 to 7% larger than all-electron PySCF's, by up to 0.6 eV, and some metals' were off by as large a share or more. A small shift whose initial- and final-state parts nearly cancel can be off by a larger one. A member with unlike atoms of an element gives the sort that its note names. Unless the quantity names an element, that atom can be of another element from one member to the next, as the one that binds comes first. Outside metals each face has its own zero, its vacuum level, so a change of binding energy between faces includes that of their potentials, and spectra wouldn't show it as it stands. Members can differ in their site and coverage, and their own records have the known errors."], "members": [{"member": "hydroxylated α-Al₂O₃(0001), with 15.3 bridging OH per nm²", "note": "1s of surface O bonded to 2 H and 2 Al; its sort is unchecked against measurements", "r²SCAN": 3.22, "HSE06": 3.24, "PBEsol": 3.01}, {"member": "hydroxylated α-Al₂O₃(1-102), with 4.1 terminal OH and 4.1 bridging OH per nm²", "note": "2p3/2 of surface Al bonded to 5 O, and to Br of the species; its sort is unchecked against measurements", "r²SCAN": 0.36, "HSE06": 0.38, "PBEsol": 0.34}, {"member": "amorphous Al₂O₃ with 7.2 OH per nm²", "note": "1s of surface O bonded to 2 H and Al; its sort is unchecked against measurements", "r²SCAN": 3.43, "HSE06": 3.45, "PBEsol": 3.28}], "agreement": {"margin": 0.1, "all methods": {"on_each_member's_sign": {"agree": 3, "disagree": 0}, "on_each_pair's_order": {"agree": 3, "disagree": 0}}, "HSE06 against r²SCAN": {"on_each_member's_sign": {"agree": 3, "disagree": 0}, "on_each_pair's_order": {"agree": 3, "disagree": 0}, "mean_difference": 0.02, "mean_absolute_difference_as_percent_of_the_mean_size": 0.9, "mean_absolute_difference_in_changes_between_members_as_percent_of_their_mean_size": 0.0}, "PBEsol against r²SCAN": {"on_each_member's_sign": {"agree": 3, "disagree": 0}, "on_each_pair's_order": {"agree": 3, "disagree": 0}, "mean_difference": -0.127, "mean_absolute_difference_as_percent_of_the_mean_size": 5.4, "mean_absolute_difference_in_changes_between_members_as_percent_of_their_mean_size": 6.2}}}]}